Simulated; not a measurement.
{"title": "Infrared bands before and after a step. First ligand exchange, on amorphous SiO₂ with 4.1 OH per nm²: Si₂Cl₆ binds at O–H and loses Cl as HCl", "sort": "first ligand exchange", "process": "Steps of this sort occur in a precursor's half-cycle of atomic layer deposition. These molecules and this surface are one of many combinations that were calculated for comparison, and need not be a working process.", "equation": "O–H* + Si₂Cl₆ → O–Si(SiCl₃)Cl₂* + HCl", "notation": "A star marks what is bound to the surface. SiCl₃ is trichlorosilyl.", "surface": "amorphous SiO₂ with 4.1 OH per nm²", "molecules": ["Si₂Cl₆, hexachlorodisilane (HCDS)", "HCl, hydrogen chloride"], "series": [{"series": "on several surfaces: Si₂Cl₆ binds at X–H and loses Cl as HCl", "what_changes": "the surface", "here": "amorphous SiO₂ with 4.1 OH per nm²"}, {"series": "on amorphous SiO₂ with 4.1 OH per nm²: a precursor of Si binds at O–H and loses Cl as HCl", "what_changes": "the rest of the precursor", "here": "Si₂Cl₆"}, {"series": "on amorphous SiO₂ with 4.1 OH per nm²: Si₂Cl₆ binds at O–H and loses L as HL", "what_changes": "which ligand L reacts", "here": "Cl"}, {"series": "on amorphous SiO₂ with 4.1 OH per nm²: Si₂Cl₆ loses one Cl after another, the first as it arrives from the gas", "what_changes": "the number of ligands already lost", "here": 0}], "method": {"structures": "The slab was cut from a glass that the learned potential PET-MAD-S 1.6 quenched from the melt, and that r²SCAN+rVV10 relaxed to zero stress. Its lower part is held, and the cut bonds there are capped with H or OH. That potential chose which silanols to condense, and annealed the top, and r²SCAN+rVV10 then chose among several forms. This is one patch of 1.5 nm² of one glass, whose sites differ from each other and from other patches'. It has strained small rings, and hollows about 5 Å deep. A learned potential (or in a few steps a rule) proposed the step's product, and r²SCAN+rVV10 in our DFT code relaxed it and the surface before the step. Lower forms may exist. The periodic cell is 12.05 by 12.04 Å at 91°, with about 10 Å of vacuum along z. For this record each method relaxed all but the 34 held atoms again, in that same cell, by our quasi-Newton optimiser on VASP's forces, to 0.015 eV/Å unless a doubt says otherwise.", "dft": "Plane-wave PAW DFT in VASP 6.6.1, with a cutoff of 520 eV, the Γ point alone, Gaussian smearing of 0.01 eV, a dipole correction, and no spin unless a note says so. A value is r²SCAN+rVV10's unless it names another method.", "vibrations": "Each method's force constants are from central differences of its forces, at ±0.03 Å, or ±0.015 Å for an H on C, N, O, F or another H. Only the atoms whose positions are listed move: the added and the reacting groups, some other groups whose bond to H the step stretches, shortens or turns, and some of the atoms that hold them. The others are held in place, and atoms that a translation of the slab relates share their constants.", "bands": "A band gathers nearby modes with one assignment, and gives their summed intensity and their mean wavenumber, weighted by the intensities of r²SCAN+rVV10's modes. Another method's modes, and those with every moving H replaced by D, are matched by overlap, and left out where that is poor. Modes under 300 cm⁻¹ aren't given, nor the slab's own, nor most that are dark because like groups move out of phase. A band's coupling is the kinetic energy that the held neighbours would have as free masses, as a share of its own. It's stated from 4%, where the band is less sure, and the band is left out from 8%, or from 30% for a ligand's own motion. Some that are given still lie among the slab's own phonons, and would mix with them.", "assignments": "Our code makes the assignments, by each bond's share of the potential energy and the bends' kinetic energies. Shares are rough for bends, and for bonds in a ring or a bridge, so a name with a share under half is unsure too. “On” lists a group's bonded neighbours, and a dash says nothing of a bond's order. Symmetric and antisymmetric compare a bridge's bonds to like atoms, and otherwise the like bonds of the atom that is named first. A skeletal bend changes the directions of the named atom's bonds to heavy atoms. Its share is scaled down above 1100 cm⁻¹, where such motion is mostly recoil. A group is called hydrogen-bonded if its H points towards a C, N, O or F within 2.2 Å, and weakly so within 2.6 Å. Those limits are 2.3 and 2.9 Å for a heavier chalcogen or halogen, and 1.8 and 2.05 Å for a hydride. A force constant is the Cartesian one between the bond's two atoms, along the bond, and not a valence one.", "intensities": "An intensity is the usual double-harmonic one, per mole of cells, for only the named directions of the field. The normal one is from the slope of the whole cell's dipole, so it includes the slab's screening, and is that for a field in the vacuum. That slope is found from the forces in fields of ±0.1 V/Å in PBEsol, and otherwise from the displacements. The in-plane one sums both directions, from PBEsol's Born charges by perturbation theory, with no dipole correction. These are rough on so few k-points, and what their sum misses zero by is taken off the slab's own heavy atoms. ", "anharmonicity": "“With anharmonicity” is an estimate for stretches of H, which takes each bond as a Morse oscillator whose exponent is from DFT's forces at ±0.06 Å, with one exponent for all of a carbon's H. It's rough for hydrogen-bonded groups."}, "known_errors": ["Against 27 measured bands of groups on oxides and nitrides, mostly as powders or films, r²SCAN+rVV10's wavenumbers (with anharmonicity for stretches of H, and otherwise harmonic) are a median 1.5% off, or 27 cm⁻¹, with 11 too high. 25 are within 6%, and the worst is 9% off. Of 24 differences of 20 cm⁻¹ or more between like bands, 19 have the right sign, and their median error is 60%. 2 more measured bands couldn't be matched with a calculated one. 1 hadn't finished, and couldn't turn the verdict. That missed our marks, which were a median of 2.5%, nine in ten within 6%, four signs in five, and differences to 50%.", "Intensities weren't checked on surfaces. In 21 measured bands of 8 small gases, r²SCAN+rVV10's are a median 18% off, and lie between 0.7 and 1.6 times the measured ones, which are themselves unsure by 10 to 20%.", "On 10 structures, letting one more shell of atoms move moved the bands above 1200 cm⁻¹ by a median of under 0.1% (at most 0.9%), and moved or split the lower ones by a median 0.7% (at most 7.4%). The former's intensities of over 10 km/mol changed by a median of under 1% (at most 87%).", "On 10 structures, a cutoff of 800 eV with finer grids (or on a metal a finer k-mesh and semicore shells) moved the bands above 1200 cm⁻¹ by a median 0.4% (at most 0.9%), and moved or split the lower ones by a median 0.2% (at most 2.1%). The former's intensities of over 10 km/mol changed by a median 3% (at most 25%).", "Wavenumbers are unscaled, and are for this one structure at rest, with its periodic images moving in phase. Overtones, Fermi resonances, line widths, temperature, other conformers and sites, and coupling to groups that are held are all left out."], "before_the_step": {"moving_atoms": "Si₂H₂O₂", "modes_given": "6 of 18", "bands": [{"assignment": "O–H stretch of OH on Si", "at": "O92 O100", "modes": 2, "harmonic_per_cm": {"r²SCAN+rVV10": 3842, "rev-vdW-DF2": 3716, "PBEsol": 3742}, "range_per_cm": [3831, 3861], "by_field_per_cm": {"normal": 3859, "in_plane": 3835}, "with_anharmonicity_per_cm": 3657, "harmonic_with_D_per_cm": 2798, "bond_Å": {"r²SCAN+rVV10": 0.959, "rev-vdW-DF2": 0.97, "PBEsol": 0.97}, "force_constant_eV_per_Å2": 50.8}, {"assignment": "Si–O stretch of OH on Si", "at": "O92", "mixed_with": "motion of the slab's own bonds (16%)", "modes": 1, "harmonic_per_cm": {"r²SCAN+rVV10": 964, "rev-vdW-DF2": 933, "PBEsol": 944}, "harmonic_with_D_per_cm": 944, "bond_Å": {"r²SCAN+rVV10": 1.62, "rev-vdW-DF2": 1.634, "PBEsol": 1.629}, "force_constant_eV_per_Å2": 28.6}, {"assignment": "Si–O stretch of OH on Si", "at": "O100", "share_percent": 76, "mixed_with": "motion of the slab's own bonds (19%)", "coupling_percent": 5, "modes": 1, "harmonic_per_cm": {"r²SCAN+rVV10": 924, "rev-vdW-DF2": 897, "PBEsol": 899}, "harmonic_with_D_per_cm": 907, "bond_Å": {"r²SCAN+rVV10": 1.633, "rev-vdW-DF2": 1.649, "PBEsol": 1.646}, "force_constant_eV_per_Å2": 25.9}, {"assignment": "bend of OH on Si", "at": "O100", "share_percent": 66, "mixed_with": "motion of the slab's own bonds (19%)", "coupling_percent": 5, "modes": 1, "harmonic_per_cm": {"r²SCAN+rVV10": 868, "rev-vdW-DF2": 852, "PBEsol": 852}, "normal_intensity_km_per_mol": {"r²SCAN+rVV10": 79, "rev-vdW-DF2": 87, "PBEsol": 76}, "in_plane_intensity_km_per_mol": {"PBEsol": 280}}, {"assignment": "bend of OH on Si", "at": "O92", "share_percent": 70, "mixed_with": "motion of the slab's own bonds (18%)", "coupling_percent": 5, "modes": 1, "harmonic_per_cm": {"r²SCAN+rVV10": 830, "rev-vdW-DF2": 817, "PBEsol": 812}, "normal_intensity_km_per_mol": {"r²SCAN+rVV10": 20, "rev-vdW-DF2": 20, "PBEsol": 21}}], "agreement": "rev-vdW-DF2's wavenumbers lie a mean 2.6% below r²SCAN+rVV10's, and it agrees on the order of 6 of 6 pairs of bands 20 to 200 cm⁻¹ apart. PBEsol's wavenumbers lie a mean 2.3% below r²SCAN+rVV10's, and it agrees on the order of 6 of 6 pairs of bands 20 to 200 cm⁻¹ apart.", "positions_Å": "Si71 10.31 0.70 13.22; Si79 11.20 6.60 13.58; O92 11.28 0.95 14.50; H93 11.18 0.40 15.27; O100 11.11 5.31 14.58; H101 11.84 4.69 14.65"}, "after_the_step": {"moving_atoms": "Si₄HO₂Cl₅", "modes_given": "9 of 36", "bands": [{"assignment": "O–H stretch of weakly hydrogen-bonded OH on Si", "at": "O100", "modes": 1, "harmonic_per_cm": {"r²SCAN+rVV10": 3712, "rev-vdW-DF2": 3560, "PBEsol": 3517}, "with_anharmonicity_per_cm": 3507, "harmonic_with_D_per_cm": 2704, "bond_Å": {"r²SCAN+rVV10": 0.965, "rev-vdW-DF2": 0.978, "PBEsol": 0.981}, "force_constant_eV_per_Å2": 47.2, "hydrogen_bond": "2.38 Å from H to Cl"}, {"assignment": "antisymmetric Si–O stretch of O on two Si", "at": "O92", "modes": 1, "harmonic_per_cm": {"r²SCAN+rVV10": 1147, "rev-vdW-DF2": 1103, "PBEsol": 1109}, "harmonic_with_D_per_cm": 1147, "bond_Å": {"r²SCAN+rVV10": 1.613, "rev-vdW-DF2": 1.627, "PBEsol": 1.625}, "force_constant_eV_per_Å2": 27.1}, {"assignment": "Si–O stretch of OH on Si", "at": "O100", "share_percent": 56, "mixed_with": "motion of the slab's own bonds (23%); bend of OH on Si (21%)", "coupling_percent": 4, "modes": 1, "harmonic_per_cm": {"r²SCAN+rVV10": 949, "rev-vdW-DF2": 934, "PBEsol": 934}, "harmonic_with_D_per_cm": 924, "bond_Å": {"r²SCAN+rVV10": 1.627, "rev-vdW-DF2": 1.642, "PBEsol": 1.638}, "force_constant_eV_per_Å2": 26.4}, {"assignment": "bend of OH on Si", "at": "O100", "share_percent": 45, "mixed_with": "Si–O stretch of OH on Si (36%); motion of the slab's own bonds (17%)", "modes": 1, "harmonic_per_cm": {"r²SCAN+rVV10": 902, "rev-vdW-DF2": 882, "PBEsol": 893}}, {"assignment": "antisymmetric Si–Cl stretch of Cl on Si", "at": "Cl103 Cl105 Cl106 Cl108 Cl109", "modes": 3, "harmonic_per_cm": {"r²SCAN+rVV10": 595, "rev-vdW-DF2": 574, "PBEsol": 586}, "range_per_cm": [565, 611], "harmonic_with_D_per_cm": 594, "bond_Å": {"r²SCAN+rVV10": 2.036, "rev-vdW-DF2": 2.051, "PBEsol": 2.042}, "force_constant_eV_per_Å2": 15.7}, {"assignment": "symmetric Si–Cl stretch of Cl on Si", "at": "Cl105 Cl108 Cl109", "coupling_percent": 10, "modes": 1, "harmonic_per_cm": {"r²SCAN+rVV10": 478, "rev-vdW-DF2": 458, "PBEsol": 468}, "harmonic_with_D_per_cm": 477, "bond_Å": {"r²SCAN+rVV10": 2.039, "rev-vdW-DF2": 2.054, "PBEsol": 2.045}, "force_constant_eV_per_Å2": 15.4}, {"assignment": "symmetric Si–Cl stretch of Cl on Si", "at": "Cl103 Cl105 Cl106 Cl108 Cl109", "share_percent": 46, "mixed_with": "skeletal bend at Si on two Cl, O and Si (25%); Si–Si stretch of Si on three Cl and Si (16%)", "coupling_percent": 23, "modes": 1, "harmonic_per_cm": {"r²SCAN+rVV10": 382, "rev-vdW-DF2": 368, "PBEsol": 368}, "harmonic_with_D_per_cm": 383, "bond_Å": {"r²SCAN+rVV10": 2.038, "rev-vdW-DF2": 2.054, "PBEsol": 2.045}, "force_constant_eV_per_Å2": 15.6}], "strongest_left_out_for_their_coupling": ["symmetric Si–O stretch of O on two Si", "torsion of OH on Si", "symmetric Si–Cl stretch of Cl on Si", "skeletal bend at Si on two Cl, O and Si"], "agreement": "rev-vdW-DF2's wavenumbers lie a mean 3.3% below r²SCAN+rVV10's, and it agrees on the order of 4 of 4 pairs of bands 20 to 200 cm⁻¹ apart. PBEsol's wavenumbers lie a mean 2.6% below r²SCAN+rVV10's, and it agrees on the order of 4 of 4 pairs of bands 20 to 200 cm⁻¹ apart.", "positions_Å": "Si71 10.28 0.68 13.20; Si79 11.19 6.62 13.59; O92 11.25 0.79 14.50; O100 11.11 5.34 14.60; H101 11.88 4.79 14.75; Si102 11.62 1.25 15.99; Cl103 15.14 0.66 15.55; Si104 13.78 2.10 15.97; Cl105 13.86 3.50 14.46; Cl106 14.23 3.01 17.72; Cl108 11.51 -0.34 17.25; Cl109 10.35 2.71 16.62"}, "difference_spectrum": {"about": "r²SCAN+rVV10's harmonic spectrum of the moving groups alone, after the step less before, for a field along the normal, with Gaussian lines 20 cm⁻¹ wide at half height. These are its largest peaks above 1030 cm⁻¹ that come from the bands given, each as the km/mol of one line of the same height. A band that only shifts makes a loss beside a gain, though one of the two can be too low or too weak to be listed. Gases aren't included. Nor are any groups that were held, whose intensities can change by as much or more, as an adsorbate screens or turns them.", "peaks": [{"per_cm": 3861, "mostly": "O–H stretch of OH on Si"}, {"per_cm": 3832, "mostly": "O–H stretch of OH on Si"}, {"per_cm": 3712, "mostly": "O–H stretch of weakly hydrogen-bonded OH on Si"}, {"per_cm": 1147, "mostly": "antisymmetric Si–O stretch of O on two Si"}], "held_groups": "By PBEsol's forces in fields of ±0.1 V/Å, and with each bond as a local mode, the held bonds' stretches' summed normal intensity goes from 33 to 39 km/mol for 4 O–H."}, "run_times": ["r²SCAN+rVV10 relaxation in VASP, after a rough warm-up in PBEsol, 2 runs (101 to 107 atoms): 572 to 1,930 s each on 32 vCPUs (AMD EPYC).", "r²SCAN+rVV10 force constants and dipole derivatives by finite differences in VASP, after a rough warm-up in PBEsol, 7 runs (101 to 107 atoms): 1,044 to 8,568 s each on 32 vCPUs (AMD EPYC, Intel Xeon).", "rev-vdW-DF2 relaxation in VASP, after a rough warm-up in PBEsol, 2 runs (101 to 107 atoms): 1,492 to 1,586 s each on 16 vCPUs (AMD EPYC, Intel Xeon).", "rev-vdW-DF2 force constants and dipole derivatives by finite differences in VASP, after a rough warm-up in PBEsol, 6 runs (101 to 107 atoms): 645 to 6,194 s each on 16 vCPUs (AMD EPYC).", "PBEsol relaxation in VASP, after a rough warm-up in PBEsol, 2 runs (101 to 107 atoms): 990 to 1,598 s each on 16 vCPUs (AMD EPYC).", "PBEsol force constants and dipole derivatives by finite differences in VASP, after a rough warm-up in PBEsol, 6 runs (101 to 107 atoms): 481 to 3,041 s each on 16 vCPUs (AMD EPYC, Intel Xeon).", "PBEsol Born charges by perturbation theory in VASP, after a rough warm-up in PBEsol, 2 runs (101 to 107 atoms): 1,661 to 2,007 s each on 16 vCPUs (AMD EPYC).", "PBEsol forces in two fields along the normal in VASP, after a rough warm-up in PBEsol, 2 runs (101 to 107 atoms): 307 to 333 s each on 16 vCPUs (AMD EPYC, Intel Xeon)."]}